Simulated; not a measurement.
{"material": "amorphous Al₅₄Y₃₁Si₁₅ oxide", "family": "amorphous high-κ oxides", "design": {"base": "Al", "second": "Y", "second_percent": 31, "third": "Si", "third_percent": 15, "fourth": null, "fourth_percent": 0, "nitrogen": 0}, "nominal_atomic_percent": {"Al": 20.97, "O": 61.17, "Si": 5.83, "Y": 12.04}, "method": "One cell of this glass, which learned potentials quenched from the melt and DFT then relaxed. One cell's values scatter about the glass's. Springs kept the hot anions from pairing. So fast a quench leaves more disorder than a real glass has, and the composition may really crystallise or unmix. VASP then calculated the cells in r²SCAN+rVV10 at one k-point, without spin. A cell counts as relaxed if no force is over 0.15 eV/Å. A learned potential proposes how the ions follow a strain or a field, and directions in which it slides are pinned. That can leave one cell's modulus a fifth too high. The moduli are Voigt's averages, an upper bound. Neighbours are counted within 1.32 times the cation's usual distance to its three nearest anions, and their means are over the cations. The mean bond length averages each kind of bond's median. The formation energy is from the elements' crystals and molecules, whose runs had their own cutoff and k-meshes, with no correction. The electrons' responses are plain r²SCAN's. The spectrum is of independent electrons on a finer mesh, with the empty bands raised by HSE06's shift. Tauc's line is fitted where α is 30,000 to 200,000 per cm, and no gap is given where it ends well below the cells' lowest transitions. The index is at 633 nm, from ε∞ in a finite field, with that spectrum's dispersion.", "check_against_measurements": {"summary": "Against measurements on dense films and bulk glasses of oxides and oxynitrides, this method's mean error, and its root-mean-square error in a change, were: density 1% low and 5% (45 cases); Young's modulus 18% low and 21% (29 cases); index 1% high and 3% (34 cases); dielectric constant κ 3% low and 37% (76 cases); Tauc gap 13% low and 23% (31 cases, and 1 with no value). Over amorphous materials of all sorts, they were 1% high and 2% for 50 bond lengths, and 1% high and 13% for 53 coordination numbers. No formation energy or thermal conductivity was compared.", "properties": {"density": {"bar": "met", "least_change_taken_as_resolved": "12%"}, "Young's modulus": {"bar": "missed, with an error in a change of 21% (23% among films), against a bar of 11% and 64% for predicting no change", "least_change_taken_as_resolved": "26%"}, "refractive index": {"bar": "missed, with an error in a change of 4.1% among films, against a bar of 3.5% and 19% for predicting no change", "least_change_taken_as_resolved": "7%"}, "dielectric constant κ": {"bar": "missed, with an error in a change of 37% (45% among films), against a bar of 15% and 90% for predicting no change", "least_change_taken_as_resolved": "57%"}, "Tauc gap": {"bar": "missed, with an error in a change of 23%, against a bar of 9% and 39% for predicting no change", "least_change_taken_as_resolved": "26%"}, "mean bond length": {"bar": "missed, with an error in a change of 2.7% among films, against a bar of 2% and 22% for predicting no change", "least_change_taken_as_resolved": "4%"}, "mean coordination number": {"bar": "missed, with an error in a change of 13% (15% among films), against a bar of 10% and 69% for predicting no change", "least_change_taken_as_resolved": "17%"}}}, "atoms_in_the_cell": {"Al": 21, "O": 63, "Si": 6, "Y": 13}, "density_g_per_cm3": 3.83, "youngs_modulus_gpa": 119.844, "mean_coordination": 5.025, "mean_bond_length_angstrom": 2.009, "formation_energy_ev_per_atom": -3.404, "static_dielectric_constant": 11.159, "refractive_index": 1.765, "tauc_gap_ev": 5.94, "bulk_modulus_gpa": 105.907, "shear_modulus_gpa": 45.693, "electronic_dielectric_constant": 3.056, "hse06_gap_between_levels_at_gamma_ev": 5.366, "failures": [], "structure_from_the_learned_potential": {"cubic_cell_side_angstrom": 10.797, "positions_angstrom": {"Al": [[0.018, 1.002, 9.701], [0.628, 6.232, 4.278], [5.601, 5.563, 8.565], [8.911, 4.899, 2.968], [7.517, 10.564, 9.921], [6.008, 8.483, 7.056], [6.277, 3.125, 5.864], [6.108, 7.824, 10.304], [7.022, 0.693, 7.221], [8.822, 6.068, 10.741], [8.343, 9.532, 5.456], [10.788, 5.668, 8.858], [4.043, 6.41, 6.291], [4.406, 0.621, 6.047], [1.913, 0.791, 1.035], [3.155, 0.754, 8.904], [8.132, 3.829, 8.791], [5.594, 2.524, 10.019], [0.329, 3.343, 0.842], [4.732, 10.499, 0.172], [5.977, 6.139, 4.44]], "O": [[1.544, 2.351, 1.729], [1.702, 6.246, 8.913], [5.157, 4.395, 9.838], [4.009, 10.724, 4.453], [3.642, 0.461, 1.366], [1.151, 4.724, 0.178], [5.019, 2.083, 5.235], [3.273, 7.816, 7.045], [5.514, 9.048, 0.814], [7.386, 2.829, 9.975], [9.429, 1.131, 3.634], [2.477, 9.135, 2.923], [7.442, 4.239, 2.208], [9.949, 3.567, 2.169], [6.0, 0.628, 10.18], [8.478, 0.122, 0.608], [10.728, 1.431, 8.061], [7.842, 6.189, 4.075], [5.602, 2.646, 1.027], [0.958, 8.853, 7.72], [5.649, 6.768, 2.782], [9.341, 4.723, 9.753], [2.18, 8.043, 0.543], [0.313, 2.394, 5.917], [8.247, 9.184, 3.781], [0.026, 7.555, 3.372], [4.159, 4.2, 2.62], [6.864, 1.331, 3.073], [9.632, 8.703, 1.396], [7.747, 8.517, 6.742], [5.513, 7.36, 5.766], [3.773, 10.035, 9.556], [6.233, 4.829, 5.602], [4.534, 6.825, 10.758], [10.169, 4.952, 4.38], [1.314, 6.726, 5.796], [10.041, 9.715, 5.742], [0.365, 10.707, 1.424], [7.517, 8.823, 9.768], [1.385, 0.45, 4.135], [3.945, 2.239, 9.322], [7.211, 5.155, 8.079], [1.932, 5.792, 3.042], [5.606, 7.476, 8.538], [7.153, 6.539, 0.212], [2.983, 0.681, 7.136], [1.986, 9.275, 5.44], [3.941, 5.763, 4.668], [6.49, 2.333, 7.431], [7.68, 0.406, 5.552], [10.116, 7.062, 10.035], [9.143, 3.478, 7.361], [4.131, 5.298, 7.628], [0.767, 3.984, 8.165], [9.273, 6.085, 1.66], [8.174, 0.128, 8.351], [1.743, 0.911, 10.03], [7.836, 2.905, 4.953], [2.35, 3.541, 4.372], [10.313, 10.088, 9.845], [9.829, 6.426, 7.504], [10.148, 2.201, 10.723], [5.604, 10.316, 6.928]], "Si": [[7.97, 1.444, 4.259], [1.75, 8.073, 6.538], [2.568, 10.099, 4.149], [9.882, 10.06, 0.613], [3.076, 4.763, 3.681], [10.659, 2.919, 7.357]], "Y": [[10.461, 9.653, 3.445], [7.78, 7.676, 2.382], [0.461, 2.638, 3.768], [8.517, 5.363, 6.119], [8.049, 2.331, 1.256], [4.705, 1.948, 2.893], [2.772, 4.346, 9.265], [0.826, 0.229, 6.417], [3.0, 7.885, 9.372], [9.468, 8.491, 8.311], [0.602, 6.836, 1.225], [5.667, 4.938, 1.169], [3.893, 7.871, 1.888]]}}, "structure_relaxed_by_dft": {"cubic_cell_side_angstrom": 10.792, "positions_angstrom": {"Al": [[0.02, 1.0, 9.695], [0.613, 6.209, 4.289], [5.594, 5.564, 8.56], [8.904, 4.897, 2.968], [7.529, 10.563, 9.912], [5.999, 8.486, 7.051], [6.245, 3.129, 5.87], [6.115, 7.826, 10.293], [7.017, 0.698, 7.225], [8.828, 6.083, 10.731], [8.334, 9.53, 5.458], [10.787, 5.676, 8.842], [4.04, 6.413, 6.279], [4.401, 0.615, 6.046], [1.921, 0.784, 1.037], [3.152, 0.748, 8.9], [8.141, 3.845, 8.799], [5.591, 2.53, 10.002], [0.335, 3.341, 0.844], [4.748, 10.502, 0.176], [5.969, 6.146, 4.434]], "O": [[1.548, 2.344, 1.726], [1.705, 6.247, 8.893], [5.15, 4.394, 9.829], [4.014, 10.682, 4.464], [3.647, 0.449, 1.37], [1.167, 4.72, 0.182], [5.001, 2.077, 5.223], [3.278, 7.827, 7.031], [5.53, 9.047, 0.81], [7.382, 2.853, 9.979], [9.429, 1.137, 3.647], [2.456, 9.117, 2.912], [7.433, 4.23, 2.224], [9.948, 3.572, 2.166], [6.013, 0.636, 10.172], [8.479, 0.121, 0.608], [10.743, 1.434, 8.057], [7.834, 6.187, 4.076], [5.591, 2.644, 1.02], [0.96, 8.844, 7.72], [5.649, 6.765, 2.773], [9.352, 4.738, 9.746], [2.185, 8.025, 0.536], [0.309, 2.402, 5.908], [8.249, 9.184, 3.783], [0.012, 7.535, 3.384], [4.158, 4.205, 2.617], [6.863, 1.329, 3.07], [9.625, 8.695, 1.405], [7.736, 8.514, 6.74], [5.508, 7.368, 5.755], [3.781, 10.032, 9.564], [6.203, 4.832, 5.595], [4.541, 6.83, 10.747], [10.147, 4.938, 4.387], [1.33, 6.702, 5.795], [10.03, 9.71, 5.754], [0.374, 10.697, 1.43], [7.521, 8.823, 9.759], [1.399, 0.454, 4.132], [3.943, 2.234, 9.315], [7.203, 5.15, 8.073], [1.906, 5.76, 3.05], [5.6, 7.478, 8.529], [7.156, 6.537, 0.199], [2.979, 0.659, 7.135], [1.946, 9.258, 5.42], [3.933, 5.774, 4.654], [6.451, 2.324, 7.431], [7.67, 0.406, 5.557], [10.125, 7.073, 10.027], [9.13, 3.469, 7.368], [4.121, 5.311, 7.626], [0.761, 3.992, 8.154], [9.269, 6.08, 1.655], [8.185, 0.144, 8.345], [1.746, 0.905, 10.03], [7.811, 2.908, 4.968], [2.365, 3.52, 4.384], [10.31, 10.08, 9.844], [9.819, 6.424, 7.49], [10.148, 2.203, 10.715], [5.6, 10.31, 6.932]], "Si": [[7.963, 1.447, 4.267], [1.746, 8.061, 6.533], [2.567, 10.08, 4.143], [9.882, 10.052, 0.619], [3.072, 4.753, 3.684], [10.65, 2.918, 7.352]], "Y": [[10.467, 9.636, 3.454], [7.775, 7.682, 2.382], [0.467, 2.63, 3.766], [8.497, 5.357, 6.111], [8.043, 2.326, 1.262], [4.701, 1.954, 2.888], [2.766, 4.346, 9.255], [0.824, 0.236, 6.408], [3.005, 7.886, 9.359], [9.472, 8.492, 8.293], [0.607, 6.824, 1.232], [5.673, 4.936, 1.167], [3.9, 7.879, 1.871]]}}, "run_times": ["melt and quench on the learned potential PET-MAD-S 1.6 (with VASP's single points, to correct its pressure), 6 runs (98 to 103 atoms): 5,229 to 5,602 s each on 4 vCPUs (AMD EPYC).", "r²SCAN+rVV10 relaxation in VASP, 6 runs (98 to 103 atoms): 229 to 615 s each on 16 vCPUs (AMD EPYC, Intel Xeon).", "r²SCAN response to a field in VASP, 4 runs (98 to 103 atoms): 617 to 1,925 s each on 16 vCPUs (AMD EPYC, Intel Xeon).", "r²SCAN+rVV10 force constants in VASP, 4 runs (98 to 103 atoms): 399 to 804 s each on 16 vCPUs (AMD EPYC).", "r²SCAN+rVV10 elastic constants in VASP, 6 runs (98 to 103 atoms): 697 to 1,077 s each on 16 vCPUs (AMD EPYC, Intel Xeon).", "HSE06 levels in VASP, 4 runs (98 to 103 atoms): 125 to 216 s each on 16 vCPUs (AMD EPYC, Intel Xeon).", "r²SCAN optical spectrum in VASP, 4 runs (98 to 103 atoms): 670 to 828 s each on 16 vCPUs (AMD EPYC)."]}